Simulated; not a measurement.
{"formula": "C19H13BrO3S", "space_group": "P-1", "property": "spin–orbit splittings at the band edges", "method": {"name": "r²SCAN with spin–orbit coupling", "program": "dft", "known_error": "In our tests on 11 semiconductors with no atom heavier than tellurium, r²SCAN's split-off energies were typically 5% under the measured ones (in Carrier and Wei, arXiv:cond-mat/0403409), while its gaps are usually too narrow, and its spin splittings have had only one test against measurement (Sakano et al., arXiv:1205.3005)."}, "notes": ["The bands, and so the gap, were made self-consistent with spin–orbit coupling, with no atom moved.", "The crystal has an inversion, which with time reversal keeps every level twofold, so no band's spins are split.", "Coordinates of k are in the reciprocal axes of the conventional cell.", "The remaining notes are on the crystal's structure and ground state.", "In a crystal of molecules, the gap in r²SCAN+rVV10 was typically 35 to 45% narrower than by G₀W₀ in our tests."], "values": {"r²SCAN_gap_without_the_coupling_eV": 2.9, "r²SCAN_gap_with_the_coupling_eV": 2.9, "valence_top_at": "zone-boundary point k = (0.5, 0, 0)", "conduction_bottom_at": "Γ", "valence_spin_splitting_meV": 0, "valence_spin_splitting_coefficient_α_eV_Å": 0, "conduction_spin_splitting_meV": 0, "conduction_spin_splitting_coefficient_α_eV_Å": 0}, "structure": {"cell": {"a": 7.837, "b": 7.852, "c": 12.946, "alpha": 107.21, "beta": 93.37, "gamma": 92.21}, "sites": [["C", "2i", 0.0043, 0.2269, 0.0968], ["C", "2i", 0.0361, 0.5503, 0.1474], ["C", "2i", 0.1038, 0.3859, 0.1386], ["C", "2i", 0.1342, 0.4453, 0.8879], ["C", "2i", 0.1366, 0.7962, 0.6019], ["C", "2i", 0.1515, 0.7976, 0.4949], ["C", "2i", 0.1659, 0.7671, 0.9373], ["C", "2i", 0.182, 0.6546, 0.6364], ["C", "2i", 0.2116, 0.6514, 0.4215], ["C", "2i", 0.2345, 0.6034, 0.9308], ["C", "2i", 0.2444, 0.5034, 0.5623], ["C", "2i", 0.258, 0.5001, 0.4516], ["C", "2i", 0.2943, 0.3592, 0.5999], ["C", "2i", 0.3205, 0.343, 0.3807], ["C", "2i", 0.3538, 0.2744, 0.267], ["C", "2i", 0.3572, 0.2105, 0.5317], ["C", "2i", 0.3667, 0.2081, 0.4242], ["C", "2i", 0.4174, 0.1081, 0.2518], ["C", "2i", 0.4837, 0.97, 0.1617], ["H", "2i", 0.0599, 0.1005, 0.0912], ["H", "2i", 0.1181, 0.6714, 0.1777], ["H", "2i", 0.1173, 0.9125, 0.4701], ["H", "2i", 0.1887, 0.319, 0.8842], ["H", "2i", 0.1715, 0.6556, 0.7196], ["H", "2i", 0.2277, 0.6557, 0.34], ["H", "2i", 0.2451, 0.8901, 0.9685], ["H", "2i", 0.2843, 0.3701, 0.6846], ["H", "2i", 0.3665, 0.5997, 0.9591], ["H", "2i", 0.3988, 0.1006, 0.5595], ["H", "2i", 0.3774, 0.0317, 0.8239], ["H", "2i", 0.4574, 0.9956, 0.085], ["H", "2i", 0.43, 0.8381, 0.159], ["O", "2i", 0.3826, 0.2518, 0.0654], ["O", "2i", 0.4027, 0.554, 0.1998], ["O", "2i", 0.4251, 0.068, 0.3469], ["S", "2i", 0.3267, 0.3737, 0.1635], ["Br", "2i", 0.0531, 1.0011, 0.702]], "relaxed_in": "r²SCAN+rVV10", "starting_structure": "a measured one from the Crystallography Open Database"}, "ground_state": {"method": "r²SCAN+rVV10", "program": "dft", "energy_above_hull_meV_per_atom": 237, "magnetic_order": "none"}, "notes_on_the_results": {"notes": ["Without the coupling, neither edge is a threefold level that lies clear of the other bands, so no split-off energy is given."]}, "run_times": {"this_property": ["r²SCAN single point, 2 runs (74 atoms): 15 s (12 k-points) and 35 s (60 k-points) on 16 vCPUs (Intel Xeon).", "r²SCAN single point with band energies, 2 runs (74 atoms, 12 k-points): 39 s (bands at 66 k-points) and 65 s (bands at 80 k-points) on 16 vCPUs (Intel Xeon).", "r²SCAN+SOC single point with band energies (74 atoms, 12 k-points, with a search for the band edges over many further k-points): 58 s on 16 vCPUs (Intel Xeon).", "Together these used 57 vCPU-minutes."]}}